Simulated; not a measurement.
{"material": "amorphous Ca₀.₆Ga₀.₄O₁.₂ on monolayer MoS₂", "family": "amorphous insulators on monolayer channels", "design": {"channel": "MoS2", "host": "Ca", "guest": "Ga", "share": 0.4, "nitrogen": 0}, "what": "one periodic stack of amorphous Ca₀.₆Ga₀.₄O₁.₂ and monolayer MoS₂, with two interfaces", "formula": "Ca36Ga24Mo12H8O76S24", "method": "A stack is periodic, with one perfect trigonal prismatic sheet of 12 formula units between the two faces of a film of the insulator. The film was melted and quenched alone by the learned potential PET-MAD, with every mass set to 25 u, and four hydrogens on each face, which extra anions balance (two H₂O in an oxide). Restraints kept it within 21 Å, the anions apart, and each hydrogen on an anion near its face. That potential, with D3's dispersion, laid the sheet on the film and set the stack's height. Then r²SCAN+rVV10 relaxed its atoms for up to about eight steps at Γ, and r²SCAN at one other k-point lined up the sheet and the film's middle by the potentials at their atoms. The insulator's edges are medians over 6 cells of the glass alone, which PET-MAD quenched and r²SCAN relaxed. They are from PBE0 with 1/ε∞ of exact exchange, in one snapshot of PET-MAD's zero-point and 300 K vibrations. The sheet is cut from the 2H crystal, as r²SCAN+rVV10 relaxes that. Its edges are the free sheet's in HSE06, each moved as spin–orbit coupling moves r²SCAN's. The code is our DFT code, but for the crystal, the spin–orbit shifts and the glass's ε∞, which are VASP's.", "check_against_measurements": {"summary": "This method failed its check, against 20 barriers for holes by photoemission on MoS₂ and WS₂ of one or more layers. A change of insulator was 1.31 eV off (root mean square), where 0.5 was allowed and predicting no change gives 1.28. The values were 1.0 eV off, and the worst, one each of TiO₂ and ZnO, 2.5 eV. Three changes of channel on silica were 0.95 eV off, against 0.57. Six conduction edges by internal photoemission were from 0.4 eV too low to 1.4 eV too high. These figures are from before hydrogen was tethered to the anions in the melt. The channel's gap, which the barrier for electrons subtracts, is unchecked, as are the density, the permittivity and the bonds.", "properties": {}}, "caveats": ["The barriers rest on the dipoles of the film's faces, which the potential and the assumed amount of hydrogen set, and the standard errors leave that out. The potential feels no long-range field, and nothing keeps a film unpolarised. So a stack's barriers are for the film's middle, between faces whose own can differ by 2 eV. An insulator that is grown on a sheet may meet it quite differently, and its screening of the sheet's gap isn't included.", "A stack has a gap if r²SCAN gives it over 0.3 eV at its one k-point. The others are averaged in, and the mean is unsound if they are the majority.", "By our own rule, a cell is partly crystallised if its cations' strongest Bragg peak is over half a perfect crystal's. Glassy ones have 0.15 to 0.4 of it, and some lie between.", "The hybrid's gaps of these glasses can miss those of real films by about 2 eV either way. Silica's is 9.9 eV against a measured 8.9 (Afanas'ev and Stesmans, 2000).", "The quick quench leaves defects in some films, such as molecules of water, or silicon with under four anions."], "this_stack": {"electron_barrier_ev": 2.186, "hole_barrier_ev": 1.146, "r2scan_gap_at_one_k_point_ev": 1.567}, "mean_of_all_stacks": {"electron_barrier_ev": 2.631, "hole_barrier_ev": 0.701, "percent_with_a_gap": 100.0}, "partly_crystallised": false, "strongest_bragg_peak_of_the_cations": 0.168, "closest_pair_across_without_hydrogen": {"atoms": "S–O", "angstrom": 2.65}, "hydrogens_on_no_anion": 0, "oxygens_with_two_or_more_hydrogens": 0, "quench_ps": 15.6, "structure_from_learned_potential": {"lattice_angstrom": [[11.0, 0.0, 0.0], [-5.5, 9.526, 0.0], [0.0, 0.0, 27.338]], "sites_fractional": [["Mo", 0.1526, 0.6758, 0.049], ["S", 0.8148, 0.343, 0.9921], ["S", 0.8196, 0.3432, 0.106], ["Mo", 0.3196, 0.0087, 0.0483], ["S", 0.9862, 0.6751, 0.9932], ["S", 0.9864, 0.6769, 0.1062], ["Mo", 0.1512, 0.1757, 0.0466], ["S", 0.8184, 0.8418, 0.9921], ["S", 0.8199, 0.8459, 0.1056], ["Mo", 0.3181, 0.5105, 0.0486], ["S", 0.9831, 0.1767, 0.9899], ["S", 0.9847, 0.1792, 0.1026], ["Mo", 0.485, 0.8432, 0.0489], ["S", 0.1528, 0.5117, 0.9911], ["S", 0.1506, 0.5083, 0.1052], ["Mo", 0.4854, 0.3426, 0.049], ["S", 0.1495, 0.0037, 0.9917], ["S", 0.1536, 0.0103, 0.1038], ["Mo", 0.6516, 0.6765, 0.0493], ["S", 0.3215, 0.3464, 0.9914], ["S", 0.3158, 0.3408, 0.1042], ["Mo", 0.818, 0.0106, 0.0479], ["S", 0.4864, 0.6774, 0.9922], ["S", 0.4843, 0.6765, 0.106], ["Mo", 0.651, 0.1773, 0.0498], ["S", 0.3188, 0.8419, 0.9915], ["S", 0.3187, 0.8432, 0.1058], ["Mo", 0.8177, 0.5094, 0.0496], ["S", 0.487, 0.1773, 0.9921], ["S", 0.4836, 0.1759, 0.1065], ["Mo", 0.985, 0.8415, 0.0491], ["S", 0.6514, 0.5099, 0.9927], ["S", 0.6505, 0.5099, 0.1063], ["Mo", 0.9842, 0.3447, 0.0472], ["S", 0.6507, 0.0128, 0.9924], ["S", 0.6525, 0.0103, 0.1057], ["Ga", 0.0593, 0.0371, 0.7971], ["Ca", 0.4598, 0.4906, 0.2576], ["Ga", 0.2538, 0.5781, 0.842], ["Ca", 0.0101, 0.275, 0.3971], ["Ca", 0.1999, 0.9207, 0.5039], ["O", 0.7846, 0.9809, 0.2424], ["Ca", 0.6096, 0.0018, 0.4852], ["Ga", 0.6727, 0.2747, 0.3995], ["O", 0.6477, 0.1119, 0.8259], ["O", 0.5079, 0.2579, 0.5554], ["O", 0.9598, 0.9911, 0.7387], ["Ga", 0.0402, 0.4813, 0.7519], ["O", 0.0561, 0.8914, 0.8278], ["O", 0.4927, 0.1955, 0.368], ["O", 0.8977, 0.768, 0.4462], ["O", 0.9814, 0.0026, 0.636], ["O", 0.1333, 0.717, 0.2435], ["O", 0.5785, 0.3508, 0.6798], ["O", 0.6305, 0.798, 0.6635], ["O", 0.2221, 0.5895, 0.7744], ["Ga", 0.6184, 0.7033, 0.6083], ["Ca", 0.1536, 0.1344, 0.3148], ["Ca", 0.1281, 0.6925, 0.6424], ["Ca", 0.4011, 0.331, 0.7332], ["O", 0.4772, 0.0781, 0.636], ["Ca", 0.8319, 0.52, 0.6984], ["Ga", 0.0501, 0.1867, 0.5416], ["O", 0.6823, 0.5249, 0.5011], ["O", 0.7655, 0.1435, 0.6806], ["O", 0.2769, 0.3111, 0.3718], ["Ca", 0.4446, 0.9648, 0.3472], ["O", 0.8198, 0.636, 0.8951], ["Ga", 0.3032, 0.4537, 0.611], ["Ca", 0.144, 0.4877, 0.2513], ["O", 0.96, 0.2323, 0.5895], ["O", 0.3364, 0.6185, 0.4942], ["O", 0.4962, 0.516, 0.599], ["O", 0.2833, 0.8141, 0.7032], ["O", 0.6265, 0.8872, 0.3358], ["O", 0.0249, 0.4903, 0.6855], ["O", 0.089, 0.1177, 0.1772], ["Ca", 0.4064, 0.6888, 0.7062], ["O", 0.8053, 0.2538, 0.3665], ["O", 0.4303, 0.8387, 0.4165], ["Ga", 0.5117, 0.1467, 0.8001], ["O", 0.3303, 0.5606, 0.3015], ["O", 0.0575, 0.2292, 0.2609], ["O", 0.8678, 0.3721, 0.8732], ["O", 0.6241, 0.2122, 0.4628], ["O", 0.2972, 0.1544, 0.8971], ["Ca", 0.3644, 0.3494, 0.8553], ["Ca", 0.0184, 0.2766, 0.6742], ["O", 0.9367, 0.0871, 0.8339], ["Ga", 0.5717, 0.3308, 0.4933], ["O", 0.9792, 0.2927, 0.7614], ["Ca", 0.7515, 0.7703, 0.5098], ["O", 0.2508, 0.7329, 0.8623], ["Ca", 0.7608, 0.0075, 0.6179], ["Ga", 0.9629, 0.0492, 0.226], ["Ca", 0.3727, 0.2421, 0.6253], ["O", 0.9588, 0.0604, 0.3619], ["Ca", 0.799, 0.1461, 0.8847], ["O", 0.1973, 0.5092, 0.4035], ["O", 0.5575, 0.0468, 0.276], ["O", 0.6742, 0.8984, 0.8892], ["O", 0.4936, 0.5582, 0.7384], ["O", 0.2882, 0.4588, 0.2029], ["Ca", 0.7562, 0.7732, 0.7246], ["O", 0.0127, 0.9366, 0.2628], ["O", 0.6423, 0.4284, 0.2762], ["O", 0.9797, 0.9894, 0.5332], ["O", 0.9659, 0.759, 0.688], ["Ga", 0.5547, 0.655, 0.7954], ["Ga", 0.8445, 0.3056, 0.5755], ["O", 0.5342, 0.1137, 0.7319], ["O", 0.7791, 0.3608, 0.6291], ["O", 0.2377, 0.3125, 0.5597], ["O", 0.4352, 0.601, 0.8478], ["O", 0.3279, 0.2498, 0.2539], ["O", 0.7946, 0.7201, 0.5893], ["O", 0.9469, 0.7185, 0.3267], ["O", 0.6529, 0.6988, 0.2517], ["Ga", 0.0545, 0.9548, 0.689], ["O", 0.6928, 0.1248, 0.5595], ["Ca", 0.6674, 0.5802, 0.4222], ["O", 0.3539, 0.9795, 0.8131], ["Ga", 0.0901, 0.8302, 0.2834], ["Ga", 0.6454, 0.22, 0.6723], ["O", 0.878, 0.4512, 0.5384], ["O", 0.2038, 0.2242, 0.7926], ["O", 0.7064, 0.8844, 0.4469], ["O", 0.7301, 0.6768, 0.8021], ["Ga", 0.0676, 0.2716, 0.8143], ["Ga", 0.2739, 0.6747, 0.4426], ["O", 0.2081, 0.0467, 0.4312], ["O", 0.4084, 0.9506, 0.5295], ["Ca", 0.8392, 0.4868, 0.3228], ["Ga", 0.5784, 0.8105, 0.3965], ["Ga", 0.3732, 0.0, 0.6963], ["Ca", 0.4905, 0.8743, 0.838], ["Ca", 0.3882, 0.7481, 0.5575], ["Ca", 0.0862, 0.8298, 0.393], ["O", 0.2366, 0.9495, 0.3235], ["O", 0.2496, 0.0686, 0.6923], ["Ca", 0.797, 0.1458, 0.2954], ["Ca", 0.4827, 0.1952, 0.2765], ["O", 0.4481, 0.3452, 0.4517], ["Ca", 0.2263, 0.9262, 0.8816], ["O", 0.7718, 0.4675, 0.4016], ["O", 0.144, 0.7284, 0.4539], ["Ca", 0.75, 0.0727, 0.7591], ["O", 0.2898, 0.6112, 0.6216], ["Ca", 0.8182, 0.8534, 0.3139], ["Ga", 0.3518, 0.2092, 0.4051], ["Ca", 0.701, 0.4813, 0.5831], ["O", 0.8996, 0.382, 0.2629], ["O", 0.5926, 0.8339, 0.7716], ["O", 0.2565, 0.3396, 0.665], ["Ga", 0.332, 0.5042, 0.3633], ["Ga", 0.209, 0.2726, 0.2124], ["Ca", 0.9611, 0.0002, 0.4413], ["Ca", 0.2856, 0.4033, 0.4803], ["O", 0.0464, 0.2279, 0.4753], ["Ca", 0.5574, 0.8499, 0.2554], ["Ca", 0.7658, 0.4869, 0.8314], ["Ca", 0.9125, 0.5716, 0.4732], ["Ca", 0.1578, 0.7758, 0.7813], ["O", 0.1115, 0.8349, 0.5797], ["Ca", 0.835, 0.8256, 0.8635], ["O", 0.9336, 0.5551, 0.7732], ["O", 0.5075, 0.6179, 0.3902], ["Ga", 0.5157, 0.0971, 0.5696], ["Ga", 0.9759, 0.8796, 0.5891], ["O", 0.5248, 0.3183, 0.8078], ["O", 0.618, 0.8249, 0.5599], ["O", 0.1596, 0.3949, 0.8628], ["H", 0.6927, 0.4865, 0.2487], ["H", 0.8574, 0.3788, 0.2318], ["H", 0.7179, 0.7459, 0.2254], ["H", 0.1285, 0.7389, 0.2097], ["H", 0.2601, 0.1633, 0.9278], ["H", 0.9573, 0.4391, 0.8867], ["H", 0.8532, 0.6062, 0.9222], ["H", 0.6251, 0.8378, 0.9163]]}, "structure_after_r2scan": {"lattice_angstrom": [[11.0, 0.0, 0.0], [-5.5, 9.526, 0.0], [0.0, 0.0, 27.338]], "sites_fractional": [["Mo", 0.1071, 0.6458, 0.0479], ["S", 0.7706, 0.3123, 0.9907], ["S", 0.774, 0.3132, 0.1051], ["Mo", 0.2728, 0.979, 0.047], ["S", 0.9411, 0.6447, 0.9915], ["S", 0.9398, 0.646, 0.1051], ["Mo", 0.1056, 0.1453, 0.0451], ["S", 0.7732, 0.8119, 0.99], ["S", 0.7725, 0.8132, 0.1042], ["Mo", 0.2729, 0.4801, 0.0466], ["S", 0.9374, 0.1464, 0.9886], ["S", 0.94, 0.146, 0.1025], ["Mo", 0.4395, 0.813, 0.047], ["S", 0.106, 0.4807, 0.9896], ["S", 0.1067, 0.4781, 0.1045], ["Mo", 0.4393, 0.3126, 0.0467], ["S", 0.1045, 0.9749, 0.9894], ["S", 0.1058, 0.9798, 0.103], ["Mo", 0.6055, 0.6458, 0.0469], ["S", 0.2746, 0.3152, 0.9891], ["S", 0.2712, 0.3115, 0.1022], ["Mo", 0.7722, 0.9795, 0.0465], ["S", 0.4398, 0.6471, 0.9894], ["S", 0.4388, 0.6458, 0.1041], ["Mo", 0.6058, 0.1465, 0.0485], ["S", 0.2724, 0.8123, 0.9902], ["S", 0.2737, 0.8134, 0.1048], ["Mo", 0.7721, 0.4789, 0.0479], ["S", 0.441, 0.1458, 0.9902], ["S", 0.4376, 0.1462, 0.1048], ["Mo", 0.9391, 0.8115, 0.0473], ["S", 0.6063, 0.479, 0.99], ["S", 0.6044, 0.4791, 0.1045], ["Mo", 0.9392, 0.3133, 0.0467], ["S", 0.6052, 0.982, 0.9904], ["S", 0.6065, 0.9784, 0.1047], ["Ga", 0.0644, 0.0414, 0.7994], ["Ca", 0.4745, 0.5051, 0.2559], ["Ga", 0.2608, 0.5851, 0.848], ["Ca", 0.0291, 0.2852, 0.3961], ["Ca", 0.216, 0.9295, 0.5042], ["O", 0.8001, 0.9929, 0.242], ["Ca", 0.6257, 0.0118, 0.485], ["Ga", 0.6919, 0.2866, 0.4002], ["O", 0.6451, 0.1071, 0.8262], ["O", 0.5264, 0.2683, 0.5552], ["O", 0.9734, 0.0045, 0.7394], ["Ga", 0.0482, 0.487, 0.7555], ["O", 0.0511, 0.8862, 0.8267], ["O", 0.5119, 0.2096, 0.3682], ["O", 0.9162, 0.7793, 0.4476], ["O", 0.9908, 0.0051, 0.6377], ["O", 0.1466, 0.7273, 0.2444], ["O", 0.595, 0.3582, 0.6836], ["O", 0.6439, 0.8014, 0.6646], ["O", 0.2211, 0.61, 0.7825], ["Ga", 0.6325, 0.7075, 0.6091], ["Ca", 0.1744, 0.1447, 0.3148], ["Ca", 0.1403, 0.6923, 0.6399], ["Ca", 0.4, 0.3252, 0.7345], ["O", 0.4925, 0.091, 0.6356], ["Ca", 0.8437, 0.5279, 0.6984], ["Ga", 0.0655, 0.1974, 0.5418], ["O", 0.7018, 0.5349, 0.5011], ["O", 0.779, 0.1501, 0.6809], ["O", 0.2952, 0.3224, 0.3713], ["Ca", 0.4586, 0.9801, 0.3475], ["O", 0.7888, 0.6208, 0.8946], ["Ga", 0.3157, 0.4577, 0.6105], ["Ca", 0.1579, 0.4968, 0.251], ["O", 0.9767, 0.2409, 0.5908], ["O", 0.3571, 0.6306, 0.4926], ["O", 0.5114, 0.519, 0.6012], ["O", 0.2954, 0.8195, 0.6986], ["O", 0.647, 0.9046, 0.3363], ["O", 0.0432, 0.5013, 0.6886], ["O", 0.1024, 0.1347, 0.1766], ["Ca", 0.4184, 0.6976, 0.7041], ["O", 0.824, 0.2663, 0.3663], ["O", 0.4474, 0.8503, 0.4154], ["Ga", 0.5092, 0.1388, 0.7986], ["O", 0.3455, 0.5721, 0.3007], ["O", 0.077, 0.2426, 0.262], ["O", 0.8647, 0.3707, 0.8752], ["O", 0.6406, 0.2223, 0.4631], ["O", 0.2749, 0.1426, 0.8977], ["Ca", 0.3696, 0.3496, 0.8573], ["Ca", 0.0332, 0.2852, 0.6761], ["O", 0.942, 0.0906, 0.8359], ["Ga", 0.5872, 0.3412, 0.4931], ["O", 0.9884, 0.2987, 0.7638], ["Ca", 0.7675, 0.7793, 0.5105], ["O", 0.2762, 0.7397, 0.8773], ["Ca", 0.776, 0.0142, 0.6183], ["Ga", 0.9796, 0.0633, 0.2265], ["Ca", 0.4001, 0.2601, 0.626], ["O", 0.9804, 0.0697, 0.3627], ["Ca", 0.7973, 0.1427, 0.8838], ["O", 0.2161, 0.5199, 0.4027], ["O", 0.5745, 0.0643, 0.2768], ["O", 0.6766, 0.8975, 0.8886], ["O", 0.4635, 0.5443, 0.7405], ["O", 0.3031, 0.4705, 0.2011], ["Ca", 0.775, 0.7891, 0.7256], ["O", 0.03, 0.9503, 0.2624], ["O", 0.664, 0.4592, 0.2827], ["O", 0.993, 0.9991, 0.5341], ["O", 0.9934, 0.7739, 0.6959], ["Ga", 0.5527, 0.6492, 0.793], ["Ga", 0.8615, 0.3143, 0.5766], ["O", 0.5457, 0.1129, 0.7317], ["O", 0.7942, 0.3692, 0.6299], ["O", 0.2535, 0.3238, 0.5579], ["O", 0.4427, 0.6044, 0.8481], ["O", 0.3495, 0.2641, 0.2528], ["O", 0.8108, 0.7269, 0.5909], ["O", 0.9607, 0.7323, 0.3273], ["O", 0.6724, 0.7113, 0.2534], ["Ga", 0.0717, 0.9686, 0.6904], ["O", 0.7096, 0.1338, 0.5598], ["Ca", 0.6867, 0.5924, 0.4219], ["O", 0.3489, 0.9689, 0.8086], ["Ga", 0.1046, 0.8423, 0.2839], ["Ga", 0.6604, 0.2279, 0.6733], ["O", 0.9025, 0.4646, 0.5405], ["O", 0.2094, 0.2271, 0.7954], ["O", 0.7224, 0.8936, 0.4472], ["O", 0.7275, 0.6664, 0.7972], ["Ga", 0.0751, 0.2769, 0.817], ["Ga", 0.2921, 0.6861, 0.4415], ["O", 0.2273, 0.0592, 0.4321], ["O", 0.4247, 0.9596, 0.5294], ["Ca", 0.8627, 0.5011, 0.325], ["Ga", 0.5957, 0.8225, 0.3962], ["Ga", 0.3863, 0.0057, 0.6943], ["Ca", 0.4912, 0.869, 0.8354], ["Ca", 0.4032, 0.7554, 0.5568], ["Ca", 0.1015, 0.8423, 0.3937], ["O", 0.2497, 0.9604, 0.3245], ["O", 0.2663, 0.0793, 0.6942], ["Ca", 0.8111, 0.1586, 0.2947], ["Ca", 0.5143, 0.2255, 0.2785], ["O", 0.4662, 0.3588, 0.4514], ["Ca", 0.228, 0.9191, 0.8777], ["O", 0.7927, 0.479, 0.4032], ["O", 0.1617, 0.7385, 0.4535], ["Ca", 0.7559, 0.0778, 0.7591], ["O", 0.3033, 0.6158, 0.6205], ["Ca", 0.838, 0.8695, 0.3155], ["Ga", 0.3699, 0.2215, 0.4055], ["Ca", 0.7219, 0.4912, 0.582], ["O", 0.9139, 0.393, 0.2631], ["O", 0.6056, 0.8344, 0.7705], ["O", 0.2649, 0.3392, 0.6632], ["Ga", 0.3514, 0.5155, 0.3624], ["Ga", 0.2263, 0.2847, 0.2127], ["Ca", 0.9771, 0.0108, 0.4425], ["Ca", 0.2998, 0.4132, 0.4792], ["O", 0.0601, 0.2378, 0.4753], ["Ca", 0.574, 0.8644, 0.258], ["Ca", 0.7595, 0.4779, 0.8298], ["Ca", 0.9312, 0.5814, 0.4741], ["Ca", 0.1431, 0.782, 0.7691], ["O", 0.1255, 0.8428, 0.5802], ["Ca", 0.8262, 0.8162, 0.8598], ["O", 0.9304, 0.5514, 0.7736], ["O", 0.528, 0.631, 0.3882], ["Ga", 0.5327, 0.1067, 0.5693], ["Ga", 0.9912, 0.8893, 0.5893], ["O", 0.5204, 0.3083, 0.8096], ["O", 0.632, 0.8297, 0.5611], ["O", 0.1648, 0.3984, 0.8661], ["H", 0.7101, 0.5535, 0.269], ["H", 0.8712, 0.4062, 0.2343], ["H", 0.7366, 0.7644, 0.2274], ["H", 0.1429, 0.7485, 0.2103], ["H", 0.1943, 0.134, 0.9147], ["H", 0.9572, 0.4369, 0.887], ["H", 0.829, 0.5898, 0.9194], ["H", 0.6164, 0.8255, 0.9114]]}, "definitions": "The barrier for holes is the channel's valence edge less the insulator's, and that for electrons is the insulator's conduction edge less the channel's. By our own rule, the glass's valence edge passes over one filled level for every 20 anions, which in oxides usually puts it 0.2 to 0.7 eV under the highest, and with nitrogen can put it further. Its conduction edge passes over up to as many empty levels that are spread over fewer than ten atoms.", "run_times": ["r²SCAN and HSE06 on the channel in our DFT code, 2 runs (3 to 12 atoms): 8 to 30 s each on 16 vCPUs (AMD EPYC, Intel Xeon).", "melt, quench and vibrations of the glass with PET-MAD, 6 runs (121 atoms): 2,902 to 3,726 s each on 4 vCPUs (AMD EPYC).", "r²SCAN relaxation of the glass in our DFT code, 6 runs (121 atoms): 150 to 550 s each on 16 vCPUs (AMD EPYC, Intel Xeon).", "levels of the glass in our DFT code, once with HSE06 and twice with dielectric-dependent PBE0, 6 runs (121 atoms): 398 to 678 s each on 16 vCPUs (AMD EPYC, Intel Xeon).", "melt and quench of the film with PET-MAD, 16 runs (144 atoms): 1,840 to 4,546 s each on 4 vCPUs (AMD EPYC).", "relaxation of the sheet on the film with PET-MAD and D3, 16 runs (180 atoms): 439 to 1,030 s each on 4 vCPUs (AMD EPYC).", "r²SCAN+rVV10 relaxation of the stack in our DFT code, 16 runs (180 atoms): 79 to 200 s each on 16 vCPUs (AMD EPYC, Intel Xeon)."]}